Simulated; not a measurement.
{"material": "amorphous SiO₂/largely crystalline HfO₂ with an oxide layer of 50% Ta and 50% Y, at 3.6×10¹⁴ cations/cm²", "family": "thinner and thicker dipole layers between amorphous silica and largely crystalline hafnia", "design": {"dopant": "Y", "codopant": "Ta", "share": 50, "cations": 4}, "added_cations_1e14_per_cm2": {"Ta": 1.81, "Y": 1.81}, "method": "Learned potentials made this structure. NEP89 quenched the two films, and PET-MAD relaxed them, and then, with every mass set to 25 u, melted the middle of the stack at 5000 K, held it at 3200 K for 4.5 ps, cooled it to 1400 K in 9 ps and then to 100 K, and relaxed it. r²SCAN at 500 eV (PAW, Γ point, dipole correction) then relaxed it for up to 12 steps, towards 0.12 eV/Å. Atoms tagged 0 stayed where the potentials put them, and those tagged 2 moved as one body. The undoped stacks' and crystalline oxides' values were calculated beforehand in the DFT code, with the same PAW files. A threshold shift is the vacuum step of a blank, which is the same stack with a layer of HfO₂, less this stack's. The blank's layer has as many cations as this one. What HSE06 adds to the blank is taken from a blank with eight. No cell was tested for whether bonds still join the silica to the hafnia.", "check_against_measurements": "At this dose the method failed its check. With La, Al and Y, mean shifts from the blank were 0.165 V off, where predicting no shift gives 0.166, though the three came out in the measured order. From the stack with no layer, which wasn't the check's zero, they were 0.05 V off. The measured values were interpolated or scaled from other doses, and the other elements and quantities are unchecked at this one. Measured with Ta alone, in other stacks: about +0.1 V from a cap of unknown dose (Sato et al., VLSI Symposium 2008). Measured with Y alone, in other stacks: −0.14 V for 0.1 nm of its oxide, and −0.22 V for 0.7 nm (Zheng et al., IEEE Transactions on Electron Devices, 2022).", "limits": "There is no silicon channel, gate metal or fixed charge, and the layer was put at the interface by hand. The potentials have no explicit long-range electrostatics. PET-MAD's energies favour large dipoles more than r²SCAN's do, so it probably exaggerates differences between layers. The slab's free faces can set its gap. The melt's height is fixed by an assumed volume for each oxide, which the added thickness mostly repeats.", "note": "This is one small glass. Its step scatters from glass to glass by 0.6 to 1.2 V, depending on the layer, so only the mean of many is a prediction. A state's shares are as the DFT code divides it among the atoms, and another division would give other shares.", "zero_of_the_shifts": "The blank only adds HfO₂ to HfO₂, which should shift nothing, yet its vacuum step lies 0.21 ± 0.05 V from that of the stack with no layer, for an unknown cause. So the zero of these shifts is unsure by about that much, and those from the blank were mostly more negative than the measured ones. This layer's mean shift is negative from the blank and positive from the stack with no layer, so the calculation doesn't show which way it moves a threshold.", "threshold_shift_of_all_cells_V": {"mean": -0.13, "standard_error": 0.082, "cells": 127, "mean_from_the_stack_with_no_layer": 0.084}, "r2SCAN": {"vacuum_step_hafnia_less_silica_eV": 0.42, "slab_gap_eV": 3.379, "highest_filled_state_shares": {"Si": 0.0, "O": 0.95, "Hf": 0.05, "Ta": 0.0, "Y": 0.0}, "lowest_empty_state_shares": {"Si": 0.38, "O": 0.6, "Hf": 0.0, "Ta": 0.0, "Y": 0.02}, "threshold_shift_V": -2.076, "largest_force_left_eV_per_angstrom": 0.116, "dopants": {"Ta": {"effective_coordination_number": 4.95, "oxygen_bond_angstrom": 1.935, "share_of_its_oxygens_on_Si": 0.2, "share_of_its_oxygens_on_Hf": 0.8}, "Y": {"effective_coordination_number": 5.49, "oxygen_bond_angstrom": 2.283, "share_of_its_oxygens_on_Si": 0.55, "share_of_its_oxygens_on_Hf": 0.73}}, "Si_O_Si_bridges": 42, "oxygens_on_one_Si": 11, "O_O_bonds": 0}, "structure_from_the_learned_potentials": {"cell_angstrom": [10.5, 10.5, 28.0], "elements": "Si O O Si O O Si O O O O O O O O O O O Si Si O Si O O O O Si Si O O Si O O Si Si O Si O Si Si O O O O Si Si O O O O O O O Si Si O O O Si Si Si O O Si O O O Si O O O Si O O O O Hf O O O O Hf O O O O Hf O O O O O O Hf O Hf O O Hf O O O O Hf Hf Hf Hf Hf O Hf Hf Hf Hf O Hf Hf Hf O Hf O O O O Hf O Hf O O O O O O O O O O Hf O O Hf O Hf O O O O Ta O O Y Ta O O O O Y", "tags": "001001101000110110010000100110111011001001111000011011011100100101110101111211211112112222121222212212221121211121221122111221112212122211222112111111111111", "positions_angstrom": [[9.808, 4.388, 6.044], [6.827, 3.411, 7.838], [7.463, 3.67, 13.31], [0.954, 9.727, 6.492], [6.502, 7.398, 5.496], [4.974, 6.761, 9.909], [3.007, 4.501, 9.22], [2.878, 5.903, 8.4], [8.599, 7.577, 9.81], [0.759, 0.532, 5.506], [5.803, 4.938, 6.048], [9.678, 7.114, 7.5], [5.519, 5.323, 12.361], [4.397, 0.399, 11.306], [9.866, 4.404, 7.659], [3.007, 8.287, 9.35], [9.35, 1.424, 12.306], [4.779, 7.23, 7.333], [6.358, 0.833, 6.48], [8.687, 0.416, 11.228], [8.28, 4.0, 5.65], [10.03, 7.358, 5.936], [0.396, 3.266, 5.552], [7.738, 0.859, 7.378], [6.179, 4.493, 10.133], [0.888, 8.255, 5.81], [6.811, 3.658, 6.242], [9.626, 7.967, 11.006], [1.824, 10.141, 10.794], [4.859, 0.7, 7.196], [10.454, 3.888, 9.027], [2.95, 8.231, 12.109], [5.419, 2.572, 12.229], [3.263, 0.778, 7.63], [5.811, 3.344, 9.073], [3.499, 4.823, 10.738], [3.914, 7.117, 8.676], [10.159, 9.804, 7.514], [5.732, 1.316, 11.25], [6.037, 6.415, 6.691], [4.265, 3.652, 8.657], [0.184, 7.986, 14.038], [5.923, 1.896, 9.742], [1.537, 3.79, 9.13], [5.034, 5.431, 10.833], [0.844, 1.93, 6.356], [7.196, 6.24, 7.85], [6.655, 10.052, 5.499], [10.175, 5.834, 5.37], [7.537, 9.578, 16.781], [9.535, 3.914, 10.256], [2.39, 1.992, 6.92], [0.683, 7.825, 10.608], [2.924, 0.812, 10.75], [7.415, 8.677, 5.893], [9.226, 9.416, 11.581], [9.395, 3.039, 15.061], [3.135, 1.121, 9.179], [9.21, 0.554, 8.025], [8.287, 7.394, 8.268], [1.807, 2.73, 12.939], [6.299, 2.237, 5.635], [8.869, 8.301, 5.248], [2.165, 8.549, 10.764], [10.222, 1.77, 7.556], [9.224, 6.866, 12.162], [7.082, 0.465, 11.477], [5.892, 3.89, 13.066], [7.6, 8.695, 7.535], [9.066, 0.637, 9.636], [2.43, 9.941, 7.16], [9.278, 7.245, 13.798], [7.917, 4.64, 16.764], [4.108, 0.765, 16.88], [2.599, 2.414, 18.994], [6.322, 8.967, 22.74], [3.551, 4.92, 15.207], [3.008, 10.423, 19.067], [2.824, 8.97, 22.742], [10.25, 4.261, 18.11], [6.15, 0.268, 19.076], [9.652, 1.204, 14.342], [10.161, 7.076, 16.588], [4.568, 6.564, 20.738], [2.428, 8.001, 15.737], [3.013, 10.262, 14.796], [4.567, 2.566, 22.314], [9.82, 6.528, 22.699], [1.07, 9.289, 20.929], [2.82, 3.715, 22.752], [1.173, 1.845, 16.882], [6.318, 1.274, 22.685], [4.539, 5.678, 16.69], [2.821, 10.404, 21.208], [1.062, 1.318, 20.729], [6.322, 10.405, 21.212], [4.566, 1.314, 20.728], [8.018, 8.117, 14.321], [9.822, 10.408, 21.215], [9.822, 8.972, 22.747], [1.119, 1.569, 13.908], [4.571, 9.287, 20.923], [8.071, 1.318, 20.733], [4.572, 7.82, 22.318], [9.931, 5.029, 16.21], [7.667, 3.805, 18.506], [1.068, 2.566, 22.319], [1.847, 3.892, 17.863], [6.315, 3.715, 22.742], [1.226, 0.753, 18.58], [7.965, 0.226, 18.28], [3.798, 8.485, 13.949], [8.073, 7.821, 22.319], [4.252, 8.029, 18.34], [6.318, 5.155, 21.218], [2.819, 5.156, 21.224], [3.525, 9.277, 17.074], [5.911, 2.963, 18.116], [1.071, 7.822, 22.324], [9.818, 1.276, 22.689], [1.404, 9.596, 17.348], [1.455, 4.865, 16.015], [3.765, 6.503, 14.108], [9.82, 5.158, 21.225], [8.074, 6.566, 20.737], [2.673, 1.616, 15.508], [9.849, 0.05, 19.05], [10.118, 10.139, 15.452], [8.071, 4.04, 20.932], [8.074, 9.289, 20.926], [6.412, 5.298, 19.124], [2.821, 6.527, 22.695], [9.272, 5.722, 14.337], [2.816, 1.273, 22.68], [1.07, 4.042, 20.937], [6.324, 6.525, 22.689], [4.614, 6.158, 18.55], [2.878, 5.207, 19.004], [4.566, 4.038, 20.927], [8.068, 2.569, 22.319], [9.818, 3.717, 22.751], [4.503, 1.658, 18.646], [0.847, 3.949, 12.651], [1.066, 6.569, 20.741], [2.989, 3.101, 14.007], [5.618, 9.248, 13.46], [6.779, 9.43, 14.965], [2.362, 2.089, 11.548], [3.379, 3.245, 16.613], [7.16, 2.916, 15.552], [0.602, 8.526, 15.891], [8.164, 2.01, 17.519], [5.136, 8.827, 15.816], [5.345, 3.908, 14.592], [7.512, 0.749, 14.666], [9.328, 4.356, 12.469]]}, "structure_after_r2SCAN": {"cell_angstrom": [10.5, 10.5, 28.0], "elements": "Si O O Si O O Si O O O O O O O O O O O Si Si O Si O O O O Si Si O O Si O O Si Si O Si O Si Si O O O O Si Si O O O O O O O Si Si O O O Si Si Si O O Si O O O Si O O O Si O O O O Hf O O O O Hf O O O O Hf O O O O O O Hf O Hf O O Hf O O O O Hf Hf Hf Hf Hf O Hf Hf Hf Hf O Hf Hf Hf O Hf O O O O Hf O Hf O O O O O O O O O O Hf O O Hf O Hf O O O O Ta O O Y Ta O O O O Y", "tags": "001001101000110110010000100110111011001001111000011011011100100101110101111211211112112222121222212212221121211121221122111221112212122211222112111111111111", "positions_angstrom": [[9.808, 4.388, 6.044], [6.827, 3.411, 7.838], [7.508, 3.471, 13.284], [0.954, 9.727, 6.492], [6.502, 7.398, 5.496], [4.968, 6.726, 9.91], [3.01, 4.5, 9.225], [2.878, 5.903, 8.4], [8.603, 7.568, 9.802], [0.759, 0.532, 5.506], [5.803, 4.938, 6.048], [9.678, 7.114, 7.5], [5.602, 5.216, 12.349], [4.469, 0.285, 11.238], [9.866, 4.404, 7.659], [3.022, 8.298, 9.32], [9.428, 1.352, 12.282], [4.779, 7.23, 7.333], [6.358, 0.833, 6.48], [8.74, 0.34, 11.221], [8.28, 4.0, 5.65], [10.03, 7.358, 5.936], [0.396, 3.266, 5.552], [7.738, 0.859, 7.378], [6.191, 4.471, 10.109], [0.888, 8.255, 5.81], [6.811, 3.658, 6.242], [9.656, 7.882, 11.001], [1.875, 10.06, 10.852], [4.859, 0.7, 7.196], [10.464, 3.778, 8.986], [3.016, 8.05, 12.04], [5.438, 2.499, 12.145], [3.263, 0.778, 7.63], [5.806, 3.323, 9.068], [3.51, 4.798, 10.744], [3.914, 7.117, 8.676], [10.159, 9.804, 7.514], [5.774, 1.244, 11.184], [6.037, 6.415, 6.691], [4.265, 3.652, 8.657], [0.336, 7.716, 13.955], [5.936, 1.85, 9.68], [1.552, 3.773, 9.083], [5.052, 5.394, 10.846], [0.844, 1.93, 6.356], [7.196, 6.24, 7.85], [6.655, 10.052, 5.499], [10.175, 5.834, 5.37], [7.702, 9.285, 16.664], [9.57, 3.684, 10.23], [2.39, 1.992, 6.92], [0.705, 7.772, 10.554], [2.981, 0.715, 10.742], [7.415, 8.677, 5.893], [9.268, 9.339, 11.587], [9.507, 2.797, 14.951], [3.132, 1.07, 9.176], [9.21, 0.554, 8.025], [8.287, 7.394, 8.268], [1.906, 2.558, 12.937], [6.299, 2.237, 5.635], [8.869, 8.301, 5.248], [2.19, 8.467, 10.756], [10.222, 1.77, 7.556], [9.306, 6.713, 12.086], [7.136, 0.422, 11.424], [5.958, 3.766, 13.037], [7.6, 8.695, 7.535], [9.104, 0.582, 9.63], [2.43, 9.941, 7.16], [9.428, 6.973, 13.722], [8.07, 4.35, 16.644], [4.268, 0.467, 16.752], [2.808, 2.065, 18.889], [6.547, 8.582, 22.605], [3.621, 4.688, 15.157], [3.242, 10.074, 18.926], [3.049, 8.584, 22.607], [10.306, 3.955, 18.073], [6.355, -0.054, 18.927], [9.766, 0.95, 14.33], [10.311, 6.798, 16.503], [4.793, 6.179, 20.603], [2.598, 7.694, 15.672], [3.094, 9.972, 14.684], [4.792, 2.181, 22.179], [10.045, 6.143, 22.564], [1.295, 8.904, 20.794], [3.045, 3.33, 22.616], [1.312, 1.544, 16.817], [6.543, 0.888, 22.55], [4.71, 5.405, 16.57], [3.046, 10.019, 21.073], [1.288, 0.933, 20.594], [6.547, 10.019, 21.077], [4.791, 0.928, 20.593], [8.166, 7.827, 14.261], [10.047, 10.023, 21.08], [10.047, 8.586, 22.612], [1.215, 1.35, 13.835], [4.796, 8.902, 20.788], [8.296, 0.932, 20.598], [4.797, 7.435, 22.183], [10.054, 4.765, 16.134], [7.958, 3.482, 18.386], [1.293, 2.181, 22.184], [1.989, 3.548, 17.817], [6.54, 3.33, 22.606], [1.43, 0.411, 18.491], [8.182, -0.089, 18.17], [3.926, 8.222, 13.879], [8.298, 7.435, 22.184], [4.469, 7.681, 18.238], [6.544, 4.77, 21.083], [3.044, 4.77, 21.089], [3.699, 8.949, 17.033], [6.168, 2.594, 17.863], [1.296, 7.437, 22.189], [10.043, 0.891, 22.554], [1.582, 9.27, 17.274], [1.572, 4.567, 15.996], [3.828, 6.236, 13.997], [10.045, 4.773, 21.09], [8.299, 6.181, 20.602], [2.812, 1.327, 15.441], [10.059, -0.298, 18.928], [10.305, 9.873, 15.384], [8.296, 3.655, 20.797], [8.3, 8.904, 20.791], [6.611, 4.884, 18.99], [3.046, 6.142, 22.56], [9.438, 5.447, 14.246], [3.041, 0.888, 22.545], [1.295, 3.657, 20.802], [6.549, 6.14, 22.554], [4.83, 5.806, 18.441], [3.093, 4.849, 18.88], [4.791, 3.652, 20.792], [8.294, 2.184, 22.184], [10.043, 3.332, 22.616], [4.74, 1.342, 18.518], [0.986, 3.811, 12.69], [1.291, 6.184, 20.606], [3.118, 2.846, 13.979], [5.761, 8.955, 13.346], [6.919, 9.143, 14.866], [2.447, 2.009, 11.508], [3.5, 2.962, 16.55], [7.203, 2.648, 15.517], [0.774, 8.238, 15.807], [8.424, 1.683, 17.399], [5.272, 8.552, 15.707], [5.416, 3.705, 14.555], [7.638, 0.474, 14.576], [9.431, 3.965, 12.481]]}, "run_times": ["melt and quench of 2 cells with the learned potential PET-MAD, 64 runs (156 atoms): 2,221 to 5,518 s each on 4 vCPUs (AMD EPYC, Intel Xeon).", "r²SCAN relaxation, 127 runs (156 atoms): 96 to 543 s each on 16 vCPUs (AMD EPYC, Intel Xeon).", "HSE06 single point, 4 runs (156 atoms): 345 to 803 s each on 16 vCPUs (AMD EPYC, Intel Xeon)."]}